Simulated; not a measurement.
{"formula": "MgAu6Sb", "space_group": "P4/mmm", "property": "optical response and colour of a metal", "method": {"name": "r²SCAN", "program": "dft", "known_error": "In our tests on 21 metals, its reflectance near 633 nm missed the measured one by 4 percentage points in the median, but by 19 to 28 in copper, TiN and AuAl₂, and in an earlier test by 38 in VN."}, "notes": ["The spectrum is that of independent particles, without local fields or spin–orbit coupling. The free electrons' damping isn't calculated, but taken as 0.1 eV. The transitions between bands are smeared by 0.1 eV, and their lifetimes, which would smooth peaks and dips, are left out.", "A reflectance is a flat surface's at normal incidence, and the colour is that of its mirror reflection in daylight. They and ε are means over polarisations. The film is free-standing and has that mean ε, and the sunlight is AM1.5G. The sphere is far smaller than the wavelength, and a value for a range is a mean over photon energy.", "r²SCAN puts the filled d bands of Au too high, so any transitions from them begin too low, in a true metal by some tenths of an eV.", "The lowest plasmon is taken as the first energy at which ε₁ rises through zero with an ε₂ under 2, or under 5 if that zero is sharp."], "structure": {"cell": {"a": 4.096, "c": 8.808}, "sites": [["Mg", "1a", 0, 0, 0], ["Au", "1c", 0.5, 0.5, 0], ["Au", "1d", 0.5, 0.5, 0.5], ["Au", "4i", 0, 0.5, 0.2313], ["Sb", "1b", 0, 0, 0.5]], "relaxed_in": "r²SCAN", "starting_structure": "a calculated one from the Alexandria database"}, "values": {"unscreened_plasma_energy_of_free_electrons_eV": 5.68, "least_unscreened_plasma_energy_over_polarisations_eV": 5.12, "polarisation_of_plasmon_and_onset": "across c", "lowest_plasmon_eV": null, "interband_onset_eV": null, "reflectance_percent": {"450 nm": 61, "550 nm": 68, "633 nm": 74, "650 nm": 75}, "permittivity_at_633_nm": {"ε1": -17, "ε2": 17}, "interband_ε2": {"0.5 eV": 72, "0.75 eV": 54, "1 eV": 51, "1.25 eV": 44, "1.5 eV": 31, "2 eV": 15, "3 eV": 8.9, "5 eV": 5.2}, "plasmonic_quality_−ε1/ε2_at_633_nm": 1.0, "colour_CIELAB": {"L*": 86, "a*": 3, "b*": 7, "C*": 7}, "sunlight_absorbed_by_an_opaque_piece_percent": 28, "daylight_through_a_10_nm_film_percent": 28, "width_of_hyperbolic_range_eV": 0.0, "absorption_of_a_small_sphere_in_water_um2_per_um3": {"400 to 700 nm": 19, "700 to 1350 nm": 3.0}, "mean_interband_ε2_from_800_to_2500_nm": 49}, "ground_state": {"method": "r²SCAN", "program": "dft", "energy_above_hull_meV_per_atom": 82, "magnetic_order": "none"}, "notes_on_the_results": {"notes": ["The free electrons' plasma energy is 5.68 eV (5.9 across c and 5.1 along c). The plasmon is given for light polarised across c, where the crystal conducts best. That polarisation's ε₁ first rises through zero at 10.29 eV, but with an ε₂ of 2.2 that is too damped to count as a plasmon. With such a loss a zero counts only if its width is under a fifth of its energy, and this one's width is 5.97 eV. That polarisation has no plasmon up to 22 eV.", "For light polarised across c, the ε₂ of the transitions between bands is already over 1 at 0.3 eV, the lowest energy that is looked at, so no onset is given.", "At 633 nm, depending on the polarisation, it reflects 77% across c and 69% along c, a contrast of 8 points.", "The absorption of a small sphere of it in water has no strong, clear peak between 0.5 and 5 eV, but rises to 94 μm² per μm³ by 5 eV. The sphere's plasmon needs ε₁ near −3.5 and a small ε₂."]}, "run_times": {"this_property": ["r²SCAN single point with independent-particle optics (8 atoms, 384 k-points, 192-point k-mesh for the optics, 115 bands, k·p interpolation between the k-points): 54 s on 4 vCPUs (AMD EPYC)."]}}